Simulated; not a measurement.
{"formula": "La4Bi2S9", "space_group": "Pnma", "property": "point defect", "of": {"defect": "interstitial S"}, "method": {"name": "HSE06 supercell at one k-point, with the atoms held where r²SCAN+rVV10 left them after a search in PBEsol, and corrected for its size", "program": "VASP 6.6.1, with our DFT code for the band gap and the permittivities, and pydefect 0.10.1 for the correction"}, "notes": ["Charges from 0 to −2 were calculated, in a supercell of 180 atoms whose images lie 12.1 Å apart. There, at one mean-value k-point, away from Γ, VASP relaxed nine defect structures with PBEsol, and then, with r²SCAN+rVV10, the best at each charge that the defect held. A relaxation stops, often at its first step in the second functional, once it is predicted to gain under 4 meV more in the first or 8 meV in the second, and that gain is counted. One that runs out of steps may have up to 50 meV left. The size correction (after Kumagai and Oba) uses a static permittivity of 23 to 30 by axis.", "Only its likeliest places were calculated, so a lower one may have been missed. Only the nearest neighbours are listed, so longer bonds may be left out."], "caution": "The crystal's structure or ground state is in some doubt; see the notes after the results.", "structure": {"cell": {"a": 28.467, "b": 4.025, "c": 12.907}, "sites": [["La", "4c", 0.0509, 0.25, 0.2444], ["La", "4c", 0.1866, 0.25, 0.1124], ["La", "4c", 0.3075, 0.25, 0.9319], ["La", "4c", 0.3206, 0.25, 0.2674], ["Bi", "4c", 0.0606, 0.25, 0.5742], ["Bi", "4c", 0.4344, 0.25, 0.4445], ["S", "4c", 0.1341, 0.25, 0.9013], ["S", "4c", 0.1453, 0.25, 0.322], ["S", "4c", 0.1574, 0.25, 0.598], ["S", "4c", 0.2558, 0.25, 0.7358], ["S", "4c", 0.2687, 0.25, 0.469], ["S", "4c", 0.3881, 0.25, 0.6286], ["S", "4c", 0.4396, 0.25, 0.2115], ["S", "4c", 0.4602, 0.25, 0.9049], ["S", "4c", 0.4987, 0.25, 0.6119]], "relaxed_in": "r²SCAN+rVV10", "starting_structure": "a calculated one from the Materials Project"}, "values": {"host_band_gap_eV": 1.71, "stable_charges": [0], "further_charges_may_be_stable": true, "transition_levels": []}, "ground_state": {"method": "r²SCAN+rVV10", "program": "our DFT code", "energy_above_hull_meV_per_atom": 13, "magnetic_order": "none"}, "notes_on_the_results": {"notes": ["VASP then ran HSE06 on three of the defect's structures and on the perfect cell, with the atoms held. Those are the states that were stable in r²SCAN or might become so, and the hybrid hasn't tested any other charge. The valence-band top is the perfect cell's highest level, moved by r²SCAN's step from its k-point to the true top, and the gap of 1.7 eV is HSE06's by our DFT code. These values leave out spin–orbit coupling, which narrows the ground state's gap by 0.03 eV.", "The defect is neutral at every Fermi level, with no level found in the gap. No positive state was found to be stable in the gap. No negative state was found to be stable in the gap (though the crossing (0/−2) lies only 0.01 eV inside the conduction band).", "Counting from the valence-band top, the study from r²SCAN+rVV10's energies, in the same gap, has (0/−2) at 1.69 eV.", "At a charge of 0, it has 1 S at 2.13 Å, and one S atom has moved 0.8 Å away from it.", "Much of the conduction-band bottom lies on La, whose 4f levels r²SCAN+rVV10 misplaces, so the defect's levels are less sure than usual. No run was made at a positive charge, since the search stops where PBEsol shows no level of the defect's own for more holes, so such a state isn't ruled out. Not every starting structure settled in the search for a distortion that traps a hole at a charge of −2, so a lower state at a charge of −1 may have been missed.", "The remaining notes are on the crystal's structure and ground state.", "Spin–orbit coupling narrows the gap in r²SCAN+rVV10 little, if at all. In our tests on such compounds of Pb, Bi or Po, that gap was typically 20 to 30% narrower than HSE06's, which may itself be too wide."], "on_the_method": {"known_error": "This sort of defect wasn't checked systematically, but donors' levels deeper than 0.1 eV were 0.3 eV from measured ones on average, and anion vacancies' 0.5 eV."}}, "run_times": {"this_property": ["Our DFT code, r²SCAN single point, 2 runs (60 atoms): 23 s (10 k-points) and 47 s (28 k-points) on 16 vCPUs (AMD EPYC).", "Our DFT code, r²SCAN single point with band energies, 2 runs (60 atoms, 10 k-points): 35 s (bands at 9 k-points) and 99 s (bands at 40 k-points) on 16 vCPUs (AMD EPYC).", "Our DFT code, HSE06 single point (60 atoms, 6 k-points): 12 min on 32 vCPUs (AMD EPYC).", "Our DFT code, r²SCAN single point with band energies (60 atoms, 21 k-points, bands at 4 k-points): 21 s on 16 vCPUs (AMD EPYC).", "Our DFT code, r²SCAN DFPT Γ-point phonons, permittivity and Born charges with their ground state (60 atoms, 16 k-points, further k-points of its own for the field's response): 15 min on 16 vCPUs (AMD EPYC).", "pydefect, finite-size charge corrections, 17 runs: 2 to 8 s each on 4 vCPUs, summing to 70 s.", "Its runs, timed or not, include those on the perfect crystal, and the semilocal search for the defect's structures."]}}